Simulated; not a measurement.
{"formula": "Na2CeTiS4", "space_group": "P2/m", "property": "Bader charges", "method": {"name": "r²SCAN, with Bader's analysis of the density", "program": "our DFT code", "known_error": "In our tests on over 100 crystals, our DFT code's and VASP's mean charges of an element differed by 0.01 e in the median, and by about 0.3 e at most, in perchlorates, where our DFT code's match a calculation with all the electrons."}, "notes": ["A Bader charge is not an oxidation state: in a salt it's usually smaller, and in an alloy it also counts how the atoms share the space.", "Our own script averages the atoms' charges, and gives any maximum of the density on a bond between two like atoms of a non-metal or metalloid to those atoms.", "Electrons between the atoms, as in an electride, count as an atom's unless the density has a maximum there.", "The remaining notes are on the crystal's structure and ground state.", "r²SCAN leaves the 4f electron of trivalent Ce at the Fermi level, which can make an insulator a metal. A partly filled 4f shell has several states in r²SCAN, and a calculation can end in one that is up to 0.1 eV per atom above the lowest.", "Without a U, r²SCAN can turn an insulating sulfide or selenide with moments into a metal, as r²SCAN did GaV₄S₈ in our tests, though most such metals had no gap in HSE06 either.", "r²SCAN can give a metal moments that are too large, or that the real one lacks, and can choose the wrong order."], "caution": "The crystal's structure or ground state is in some doubt; see the notes after the results.", "structure": {"cell": {"a": 6.735, "b": 3.908, "c": 6.995, "beta": 108.74}, "sites": [["Na", "1a", 0, 0, 0], ["Na", "1e", 0.5, 0.5, 0], ["Ce", "1f", 0, 0.5, 0.5], ["Ti", "1g", 0.5, 0, 0.5], ["S", "2m", 0.2696, 0, 0.7301], ["S", "2n", 0.2852, 0.5, 0.2847]], "relaxed_in": "r²SCAN", "starting_structure": "a calculated one from the Alexandria database"}, "values": {"mean_charges_e": {"Na": 0.86, "Ce": 1.86, "Ti": 1.72, "S": -1.33}, "mean_basin_volumes_Å3": {"Na": 9.3, "Ce": 19.3, "Ti": 10.8, "S": 31.4}}, "ground_state": {"method": "r²SCAN", "program": "our DFT code", "energy_above_hull_meV_per_atom": 73, "magnetic_order": "ferromagnetic", "kind_of_order_is_decided_in_this_method": false}, "notes_on_the_results": {"notes": ["The remaining notes are on the crystal's structure and ground state.", "The magnetic order is undecided, since the lowest states are too close to rank with confidence.", "Relaxing the crystal in its magnetic order failed or led to another order, so its structure is not its own minimum.", "A distortion to a lower symmetry strains the crystal by up to 0.4% and shifts atoms by up to 0.04 Å, which is averaged out in the structure that is given."]}, "run_times": {"this_property": ["Our DFT code, r²SCAN single point with Bader charges (16 atoms, 320 k-points, spin-polarised): 4.0 min on 16 vCPUs (AMD EPYC)."]}}